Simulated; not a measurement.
{"formula": "Ba2ScOsO6", "space_group": "Fm-3m", "property": "orbital make-up of the electronic states", "method": {"name": "r²SCAN, with Löwdin's projections of the states", "program": "our DFT code", "known_error": "In our tests on 61 crystals, our DFT code and VASP agreed within 0.05 eV on a centre and 1 point on a share nine times in ten, but another choice of orbitals often changes a share by 10 to 60% of itself, and typically moves a centre by 0.1 eV, or by 0.3 for an early metal's d and 0.7 for a metal's p."}, "notes": ["Our DFT code projects the states on free atoms' orbitals, made orthogonal by Löwdin's method, and our own script averages over energy, so counts and shares are approximate.", "A shell's centre is the mean energy of the middle 80% of its filled states, over all its element's atoms, and its marks are the means around their 10% and 90% points. Its count includes its share of the bonds, so a formally empty shell has one too.", "What a shell has below the lowest energy that is counted, as in the 2s bands of N, O and F, is left out, so its count can be short.", "Energies are from the valence-band top, and states are counted down to −12 eV, or −17 for Ba 5p. A shell may have gaps between its marks, so its centre is a mean and needn't be a level. Weight in a distant band can pull a mark far out, and the centre too.", "The shares of the highest filled and the lowest empty state are means over any states that are degenerate with them. Those within 0.3 eV can differ, since a flatter band nearby can outweigh that state.", "The rest of the states lies in shells that aren't named, such as most elements' outer s, or in no orbital, as between the atoms. Most metals' empty p shells aren't projected on, so their neighbours' counts and shares take in part of that weight.", "The empty d shell of Ba is projected on for the shares, and not for the counts.", "The d shells of Ba and Sc are wide enough to take in part of the neighbours' states, so their weight in the filled states can be too high.", "These states are calculated without spin–orbit coupling, which would split Ba 5p and Os 5d.", "The remaining notes are on the crystal's structure and ground state.", "The magnetic orders were compared without spin–orbit coupling, which is strong on Os, and can change which is lowest.", "r²SCAN can choose the wrong magnetic order, or give one to a crystal that really has none."], "caution": "The crystal's structure or ground state is in some doubt; see the notes after the results.", "structure": {"cell": {"a": 8.157}, "sites": [["Ba", "8c", 0.25, 0.25, 0.25], ["Sc", "4a", 0, 0, 0], ["Os", "4b", 0.5, 0.5, 0.5], ["O", "24e", 0.2583, 0, 0]], "relaxed_in": "r²SCAN", "starting_structure": "a calculated one from the Materials Project"}, "values": {"filled_shells": {"Ba 5p": {"electrons_per_atom": 5.9, "centre_eV": -11.81, "lower_mark_eV": -12.1, "upper_mark_eV": -10.4}, "Sc 3d": {"electrons_per_atom": 1.3, "centre_eV": -4.06, "lower_mark_eV": -6.4, "upper_mark_eV": -1.7}, "Os 5d": {"electrons_per_atom": 5.3, "centre_eV": -4.6, "lower_mark_eV": -6.5, "upper_mark_eV": -0.4}, "O 2p": {"electrons_per_atom": 5.1, "centre_eV": -3.6, "lower_mark_eV": -6.2, "upper_mark_eV": -1.8}}, "shares_within_0.3_eV_of_the_valence_band_top_percent": {"O 2p": 49, "Os 5d": 46, "Ba 5d": 3, "the rest": 2}, "shares_within_0.3_eV_of_the_conduction_band_bottom_percent": {"Os 5d": 60, "O 2p": 17, "Sc 3d": 17, "Ba 5d": 4, "the rest": 2}, "shares_of_the_highest_filled_state_percent": {"O 2p": 52, "Os 5d": 45, "Ba 5d": 2, "the rest": 1}, "shares_of_the_lowest_empty_state_percent": {"Os 5d": 62, "Sc 3d": 20, "O 2p": 12, "Ba 5d": 5, "the rest": 2}}, "ground_state": {"method": "r²SCAN", "program": "our DFT code", "energy_above_hull_meV_per_atom": 0, "magnetic_order": "antiferromagnetic"}, "notes_on_the_results": {"notes": ["The highest energy at which Ba 5p holds most of the states is −11.52 eV, and the next band begins 4.50 eV above that.", "The remaining notes are on the crystal's structure and ground state.", "Without a U, the gap in r²SCAN of a compound with moments on an open d shell can be several times too narrow."]}, "run_times": {"this_property": ["Our DFT code, r²SCAN single point with density of states, 2 runs (20 atoms, 100 k-points, 700-point k-mesh for the density of states, spin-polarised): 41 to 46 s each on 16 vCPUs.", "Of these, the runs added for the analysis of the shells (methods run: r²SCAN) used 11 vCPU-minutes.", "Of these, the runs added for the analysis of the band edges (methods run: r²SCAN) used 12 vCPU-minutes.", "A calculation may also rest on runs that weren't added for it."]}}